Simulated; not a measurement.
{"formula": "CuNiSe2", "space_group": "P-1", "property": "orbital make-up of the electronic states", "method": {"name": "r²SCAN, with Löwdin's projections of the states", "program": "our DFT code", "known_error": "In our tests on 61 crystals, our DFT code and VASP agreed within 0.05 eV on a centre and 1 point on a share nine times in ten, but another choice of orbitals often changes a share by 10 to 60% of itself, and typically moves a centre by 0.1 eV, or by 0.3 for an early metal's d and 0.7 for a metal's p."}, "notes": ["Our DFT code projects the states on free atoms' orbitals, made orthogonal by Löwdin's method, and our own script averages over energy, so counts and shares are approximate.", "A shell's centre is the mean energy of the middle 80% of its filled states, over all its element's atoms, and its marks are the means around their 10% and 90% points. Its count includes its share of the bonds, so a formally empty shell has one too.", "Energies are from the Fermi level, and states are counted down to −12 eV, or −17 for Se 4p. A shell may have gaps between its marks, so its centre is a mean and needn't be a level. Weight in a distant band can pull a mark far out, and the centre too.", "Densities of states are of both spins, and are converged to about 5%, except beside narrow peaks and in dips. Those at the Fermi level are averaged over about 0.1 eV, so beside a steep edge they take in its tail.", "The rest of the states lies in shells that aren't named, such as most elements' outer s, or in no orbital, as between the atoms. Most metals' empty p shells aren't projected on, so their neighbours' counts and shares take in part of that weight.", "These states are calculated without spin–orbit coupling, which would split Se 4p."], "structure": {"cell": {"a": 4.062, "b": 5.722, "c": 5.96, "alpha": 88.43, "beta": 87.76, "gamma": 73.98}, "sites": [["Cu", "2i", 0.1701, 0.452, 0.2971], ["Ni", "2i", 0.1746, 0.9483, 0.211], ["Se", "2i", 0.2571, 0.7599, 0.5707], ["Se", "2i", 0.2566, 0.2335, 0.9298]], "relaxed_in": "r²SCAN", "starting_structure": "a calculated one from the Alexandria database"}, "values": {"filled_shells": {"Cu 3d": {"electrons_per_atom": 9.7, "centre_eV": -2.86, "lower_mark_eV": -4.4, "upper_mark_eV": -1.7}, "Ni 3d": {"electrons_per_atom": 8.8, "centre_eV": -1.99, "lower_mark_eV": -4.1, "upper_mark_eV": -0.7}, "Se 4p": {"electrons_per_atom": 4.6, "centre_eV": -4.19, "lower_mark_eV": -6.5, "upper_mark_eV": -0.9}}, "states_at_the_fermi_level_per_eV_per_atom": 0.56, "mean_states_per_eV_per_atom_in_ranges_from_the_fermi_level": {"−1.5 to 0 eV": 0.84, "−0.3 to 0 eV": 0.74, "0 to 0.3 eV": 0.5, "0 to 1.5 eV": 0.48}, "shares_at_the_fermi_level_percent": {"Se 4p": 44, "Ni 3d": 38, "Cu 3d": 12, "the rest": 6}, "states_at_the_fermi_level_per_eV_per_atom_of_its_element": {"Cu 3d": 0.27, "Ni 3d": 0.85, "Se 4p": 0.49}}, "ground_state": {"method": "r²SCAN", "program": "our DFT code", "energy_above_hull_meV_per_atom": 81, "magnetic_order": "none"}, "notes_on_the_results": {"notes": ["Within 1.5 eV of the Fermi level the density of states, per eV and atom and averaged over about 0.1 eV, is highest (1.29) at the lower end of that range. Within 1.5 eV of the Fermi level it is lowest (0.33) at the upper end of that range.", "The remaining notes are on the crystal's structure and ground state.", "Another structure of this formula, one from Alexandria in space group P-1 too but with its atoms arranged differently, lies 47 meV per atom below the crystal."]}, "run_times": {"this_property": ["Our DFT code, r²SCAN single point with density of states (8 atoms, 378 k-points, 2,244-point k-mesh for the density of states): 44 s on 16 vCPUs (AMD EPYC)."]}}